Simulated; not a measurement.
{"formula": "Rh3PtZn4", "space_group": "P4/mmm", "property": "Bader charges", "method": {"name": "r²SCAN, with Bader's analysis of the density", "program": "our DFT code", "known_error": "In our tests on over 100 crystals, our DFT code's and VASP's mean charges of an element differed by 0.01 e in the median, and by about 0.3 e at most, in perchlorates, where our DFT code's match a calculation with all the electrons."}, "notes": ["Sites are numbered by element in the order of the structure's list, and are given only where an element's atoms differ by 0.05 e or more.", "A Bader charge is not an oxidation state: in a salt it's usually smaller, and in an alloy it also counts how the atoms share the space.", "Our own script averages the atoms' charges, and gives any maximum of the density on a bond between two like atoms of a non-metal or metalloid to those atoms.", "Electrons between the atoms, as in an electride, count as an atom's unless the density has a maximum there.", "The values leave out spin–orbit coupling."], "values": {"mean_charges_e": {"Rh": -0.47, "Pt": -0.67, "Zn": 0.52}, "charges_of_unlike_sites_e": {"Zn1": 0.47, "Zn2": 0.57}, "mean_basin_volumes_Å3": {"Rh": 16.1, "Pt": 18.2, "Zn": 10.3}}, "structure": {"cell": {"a": 3.001, "c": 11.969}, "sites": [["Rh", "1a", 0, 0, 0], ["Rh", "2g", 0, 0, 0.2473], ["Pt", "1b", 0, 0, 0.5], ["Zn", "2h", 0.5, 0.5, 0.1235], ["Zn", "2h", 0.5, 0.5, 0.3688]], "relaxed_in": "r²SCAN", "starting_structure": "a calculated one from the Alexandria database"}, "ground_state": {"method": "r²SCAN", "program": "our DFT code", "energy_above_hull_meV_per_atom": 15, "magnetic_order": "none"}, "notes_on_the_results": {"notes": ["The remaining notes are on the crystal's structure and ground state.", "The crystal lies 15 meV per atom above another structure of this formula, one built by analogy with a form of Sc₄Rh₃Pt, in space group R-3m."]}, "run_times": {"this_property": ["Our DFT code, r²SCAN single point with Bader charges (8 atoms, 768 k-points): 35 s on 4 vCPUs (Intel Xeon)."]}}